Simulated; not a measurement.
{"formula": "NbNiZn", "space_group": "P6_3/mmc", "property": "orbital make-up of the electronic states", "method": {"name": "r²SCAN, with Löwdin's projections of the states", "program": "our DFT code", "known_error": "In our tests on 61 crystals, our DFT code and VASP agreed within 0.05 eV on a centre and 1 point on a share nine times in ten, but another choice of orbitals often changes a share by 10 to 60% of itself, and typically moves a centre by 0.1 eV, or by 0.3 for an early metal's d and 0.7 for a metal's p."}, "notes": ["Our DFT code projects the states on free atoms' orbitals, made orthogonal by Löwdin's method, and our own script averages over energy, so counts and shares are approximate.", "A shell's centre is the mean energy of the middle 80% of its filled states, over all its element's atoms, and its marks are the means around their 10% and 90% points. Its count includes its share of the bonds, so a formally empty shell has one too.", "In our tests against measurement (in arXiv:1505.05245 and arXiv:2007.11150), r²SCAN put the d states of Zn and Cd 1.6 to 3.2 eV too high.", "Energies are from the Fermi level, and states are counted down to −12 eV, or −17 for Nb 4d and Zn 3d. A shell may have gaps between its marks, so its centre is a mean and needn't be a level. Weight in a distant band can pull a mark far out, and the centre too.", "Densities of states are of both spins, and are converged to about 5%, except beside narrow peaks and in dips. Those at the Fermi level are averaged over about 0.1 eV, so beside a steep edge they take in its tail.", "The rest of the states lies in shells that aren't named, such as most elements' outer s, or in no orbital, as between the atoms. Most metals' empty p shells aren't projected on, so their neighbours' counts and shares take in part of that weight."], "structure": {"cell": {"a": 4.276, "c": 5.187}, "sites": [["Nb", "2a", 0, 0, 0], ["Ni", "2c", "1/3", "2/3", 0.25], ["Zn", "2d", "1/3", "2/3", 0.75]], "relaxed_in": "r²SCAN", "starting_structure": "a calculated one from the Alexandria database"}, "values": {"filled_shells": {"Nb 4d": {"electrons_per_atom": 4.7, "centre_eV": -2.67, "lower_mark_eV": -5.7, "upper_mark_eV": -0.7}, "Ni 3d": {"electrons_per_atom": 8.9, "centre_eV": -2.19, "lower_mark_eV": -3.4, "upper_mark_eV": -1.1}, "Zn 3d": {"electrons_per_atom": 9.9, "centre_eV": -7.65, "lower_mark_eV": -7.8, "upper_mark_eV": -7.3}}, "states_at_the_fermi_level_per_eV_per_atom": 0.32, "mean_states_per_eV_per_atom_in_ranges_from_the_fermi_level": {"−1.5 to 0 eV": 0.73, "−0.3 to 0 eV": 0.31, "0 to 0.3 eV": 0.44, "0 to 1.5 eV": 0.78}, "shares_at_the_fermi_level_percent": {"Nb 4d": 59, "Ni 3d": 25, "Zn 3d": 1, "the rest": 14}, "states_at_the_fermi_level_per_eV_per_atom_of_its_element": {"Nb 4d": 0.58, "Ni 3d": 0.25, "Zn 3d": 0.011}}, "ground_state": {"method": "r²SCAN", "program": "our DFT code", "energy_above_hull_meV_per_atom": 23, "magnetic_order": "none"}, "notes_on_the_results": {"notes": ["Within 1.5 eV of the Fermi level the density of states, per eV and atom and averaged over about 0.1 eV, is highest (1.29) at +1.15 eV. Within 1.5 eV of the Fermi level it is lowest (0.31) at −0.20 eV."]}, "run_times": {"this_property": ["Our DFT code, r²SCAN single point with density of states (6 atoms, 700 k-points, 4,212-point k-mesh for the density of states): 26 s on 4 vCPUs (AMD EPYC)."]}}